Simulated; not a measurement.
{"formula": "La2MnFeSi4", "space_group": "Amm2", "property": "plasma frequency and Fermi velocity", "method": {"name": "r²SCAN", "program": "The DFT code and BoltzTraP2 26.3.1", "known_error": "In our tests on 28 metals, its plasma frequencies missed the measured ones by 13% in the median and were mostly too high, most of all in the magnets Fe and FeSn, at 1.7 and 2.6 times the measured."}, "notes": ["BoltzTraP2 interpolated the bands from 5784 irreducible k-points. The sums over the Fermi surface are at 300 K, without spin–orbit coupling. The plasma frequency is Drude's, unscreened. All electrons are taken to have one mean free path λ, which isn't calculated. Correlations that make electrons heavier are left out.", "These are the figures of the magnetic order that is given, and can change much with that order.", "The remaining notes are on the crystal's structure and ground state.", "r²SCAN puts the magnetic metals Cr, Fe and Co too low in energy beside many of their compounds, so one that has been made can seem unstable, most of all where that element is among its competing phases.", "r²SCAN can give a metal moments that are too large, or that the real one lacks, and can choose the wrong order."], "caution": "The crystal's structure or ground state is in some doubt; see the notes after the results.", "structure": {"cell": {"a": 4.128, "b": 4.26, "c": 17.346}, "sites": [["La", "2a", 0, 0, 0], ["La", "2b", 0.5, 0, 0.2055], ["Mn", "2a", 0, 0, 0.3522], ["Fe", "2b", 0.5, 0, 0.8529], ["Si", "2a", 0, 0, 0.6376], ["Si", "2a", 0, 0, 0.7828], ["Si", "2b", 0.5, 0, 0.4241], ["Si", "2b", 0.5, 0, 0.5675]], "relaxed_in": "r²SCAN", "starting_structure": "a calculated one from the Open Quantum Materials Database"}, "values": {"plasma_frequency_eV": 1.69, "rms_fermi_velocity_1e5_m_per_s": 2.29, "resistivity_times_mean_free_path_1e-16_ohm_m2": 46.1, "lowest_plasma_frequency_eV": 1.23, "highest_plasma_frequency_eV": 2.15, "resistivity_times_mean_free_path_along_best_axis_1e-16_ohm_m2": 30.5, "resistivity_times_mean_free_path_along_worst_axis_1e-16_ohm_m2": 104}, "ground_state": {"method": "r²SCAN", "program": "dft", "energy_above_hull_meV_per_atom": 15, "magnetic_order": "antiferromagnetic", "kind_of_order_is_decided_in_this_method": false}, "notes_on_the_results": {"notes": ["The plasma frequency is 2.15 eV along a, 1.57 along b and 1.23 along c, with a root mean square of 1.69. On their own k-mesh, these sums have 0.40 states per eV and atom at the Fermi level.", "The resistivity times λ is 30.5 × 10⁻¹⁶ Ω m² along a, 44.2 along b and 104 along c, with a harmonic mean of 46.1.", "The remaining notes are on the crystal's structure and ground state.", "The magnetic order is undecided, since the lowest states are too close to rank with confidence.", "Against the structure on which the magnetic orders were first compared, the lowest one's relaxation strains the crystal by up to 1.8% and shifts atoms by up to 0.06 Å."]}, "run_times": {"this_property": ["r²SCAN single point with band energies, 24 runs (16 atoms, 288 k-points, spin-polarised): from 40 s (bands at 60 k-points) to 2.2 min (bands at 320 k-points) on 16 vCPUs (AMD EPYC), summing to 37 min.", "BoltzTraP2, band interpolation and Boltzmann transport, 5 runs (16 atoms): from 4 s (16 bands, 60 irreducible k-points) to 32 s (18 bands, 2,208 irreducible k-points) on 4 vCPUs (AMD EPYC), summing to 53 s.", "BoltzTraP2, band interpolation and Boltzmann transport (16 atoms, 18 bands, 5,784 irreducible k-points): 2.6 min on 32 vCPUs (AMD EPYC).", "Together these used 11 vCPU-hours."]}}